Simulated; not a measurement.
{"property": "energy of a planar fault", "host": "InAs", "host_structure": "zinc-blende", "fault": "coherent twin boundary on (1 1 1)", "condition": "10×10²⁰ free holes per cm³", "series": ["The coherent twin boundary on (1 1 1) in zinc-blende InAs, by free carriers"], "definition": "The energy is the excess over the perfect crystal, for each unit of the fault's area. The twin is a rotated one, which keeps the crystal's polarity. The carriers have a uniform background of opposite charge in place of dopants, in the neutral crystal's lattice. The smearing weakens their binding, and a deep level can draw only on the carriers of this short cell.", "method": "r²SCAN, with plane waves and PAW, in a periodic cell of 40 atoms with no vacuum, and two boundaries in its 71 Å. The stacking defines the structure, so none was searched for. The atoms and the cell relaxed along the normal, keeping the threefold symmetry. The plane waves faded out smoothly about a cutoff of 390 eV, with Gaussian smearing of 0.1 eV, and energies are taken to zero width. It was relaxed on 12×12×1 k-points, and its energy is on 23×23×2. The DFT code's search for lower electronic states ran on each final structure, and included magnetic ones. HSE06, PBEsol and LDA repeated it as single points on r²SCAN's structures, at 300, 300 and 300 eV. The structures were scaled by 0.996 for PBEsol and 0.986 for LDA, which brings the pure host to that functional's own volume. HSE06 took the coarser mesh, and its energies add r²SCAN's change from that to the finer one. There is no spin–orbit coupling, and no vibration or temperature. Neighbours are listed out to 3.23 Å, or to 1.22 times the nearest one's distance if that is more.", "known_errors": "Against measured intrinsic, I2 and single Shockley faults in 20 semiconductors, the median error was 10% (6 mJ/m²) in r²SCAN, 11% in HSE06, 18% in PBEsol and 29% in LDA. r²SCAN missed by a factor of 1.7 to 4.6 in ZnO, where it was low, and in GaN, InN, BeO, ZnS and ZnSe, where it was high. Other stackings' energies weren't checked. Cells half as long again moved 14 faults' energies by 1.2 mJ/m² (0.5%) on average, and at most by 9 (2.5%). The effect of strain or of carriers hasn't been checked against measurements.", "fault_energy_mJ_per_m2": {"r2SCAN": 14.6, "HSE06": 13.0, "PBEsol": 15.6, "LDA": 17.4}, "agreement": "The methods agree on the sign. They span 4.4, or 29% of their mean size.", "at_the_fault_r2SCAN": {"energy_for_each_cell_of_the_plane_meV": 14.8, "area_of_that_cell_ang2": 16.16, "on_the_coarser_mesh_mJ_per_m2": 15.8, "expansion_along_the_normal_ang": 0.017, "layers_by_cubic_or_hexagonal_stacking": "ccccchccccccccchcccc", "nearest_inequivalent_atoms": [{"element": "In", "height_ang": -4.86, "stacking": "cubic", "neighbours_ang": "4 As at 2.645", "bader_charge_e": 0.86}, {"element": "As", "height_ang": -2.22, "stacking": "cubic", "neighbours_ang": "4 In at 2.646", "bader_charge_e": -0.8}, {"element": "In", "height_ang": -1.33, "stacking": "hexagonal", "neighbours_ang": "3 As at 2.647, 1 As at 2.654", "bader_charge_e": 0.86}, {"element": "As", "height_ang": 1.33, "stacking": "hexagonal", "neighbours_ang": "3 In at 2.646, 1 In at 2.654", "bader_charge_e": -0.8}, {"element": "In", "height_ang": 2.21, "stacking": "cubic", "neighbours_ang": "4 As at 2.646", "bader_charge_e": 0.86}, {"element": "As", "height_ang": 4.85, "stacking": "cubic", "neighbours_ang": "4 In at 2.646", "bader_charge_e": -0.8}]}, "perfect_crystal_r2SCAN": {"space_group": "F-43m (216)", "unstrained_cell_to_which_the_indices_refer": {"a_ang": 6.109, "b_ang": 6.109, "c_ang": 6.109, "alpha": 90.0, "beta": 90.0, "gamma": 90.0}, "bulk_modulus_at_fixed_shape_and_sites_GPa": 57, "unstrained_gap_eV": 0.09, "atoms": [{"element": "As", "neighbours_ang": "4 In at 2.645", "bader_charge_e": -0.8}, {"element": "In", "neighbours_ang": "4 As at 2.645", "bader_charge_e": 0.86}]}, "structure_r2SCAN": {"space_group": "P6_3mc (186)", "cell_ang": [[4.32, 0.0, 0.0], [2.16, 3.741, 0.0], [0.0, 0.0, 70.577]], "atoms_ang": ["In 0.000 0.000 -0.017", "As 0.000 0.000 2.629", "In 4.320 2.494 3.511", "As 4.320 2.494 6.156", "In 2.160 1.247 7.038", "As 2.160 1.247 9.683", "In 0.000 0.000 10.566", "As 0.000 0.000 13.211", "In 4.320 2.494 14.093", "As 4.320 2.494 16.737", "In 2.160 1.247 17.625", "As 2.160 1.247 20.279", "In 4.320 2.494 21.163", "As 4.320 2.494 23.807", "In 0.000 0.000 24.689", "As 0.000 0.000 27.335", "In 2.160 1.247 28.217", "As 2.160 1.247 30.862", "In 4.320 2.494 31.745", "As 4.320 2.494 34.390", "In 0.000 0.000 35.272", "As 0.000 0.000 37.917", "In 2.160 1.247 38.799", "As 2.160 1.247 41.444", "In 4.320 2.494 42.327", "As 4.320 2.494 44.972", "In 0.000 0.000 45.854", "As 0.000 0.000 48.499", "In 2.160 1.247 49.381", "As 2.160 1.247 52.026", "In 4.320 2.494 52.914", "As 4.320 2.494 55.568", "In 2.160 1.247 56.452", "As 2.160 1.247 59.095", "In 0.000 0.000 59.978", "As 0.000 0.000 62.623", "In 4.320 2.494 63.506", "As 4.320 2.494 66.151", "In 2.160 1.247 67.033", "As 2.160 1.247 69.678"]}, "notes_on_the_results": {"doubts": ["In HSE06 the DFT code warned of excitonic_instability. That is a numerical caution on a cell with little or no gap, and not a finding."]}, "run_times": ["r²SCAN relaxation of the perfect crystal, in the DFT code (2 atoms): 10 s on 8 vCPUs (AMD EPYC).", "r²SCAN relaxation of a fault, with single points of it and of the perfect crystal, in the DFT code (40 atoms): 1,366 s on 16 vCPUs (Intel Xeon 6975P-C).", "HSE06 single points on r²SCAN's structures, in the DFT code (40 atoms): 1,453 s on 32 vCPUs (AMD EPYC 9755).", "PBEsol search for the perfect crystal's volume, in the DFT code (2 atoms): 4 s on 8 vCPUs (AMD EPYC).", "PBEsol single points on r²SCAN's structures, in the DFT code (40 atoms): 668 s on 16 vCPUs (AMD EPYC 9755).", "LDA search for the perfect crystal's volume, in the DFT code (2 atoms): 4 s on 8 vCPUs (AMD EPYC).", "LDA single points on r²SCAN's structures, in the DFT code (40 atoms): 349 s on 16 vCPUs (AMD EPYC)."]}